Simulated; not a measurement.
{"formula": "CdZnS2", "space_group": "I-42d", "property": "Bader charges", "method": {"name": "r²SCAN, with Bader's analysis of the density", "program": "our DFT code", "known_error": "In our tests on over 100 crystals, our DFT code's and VASP's mean charges of an element differed by 0.01 e in the median, and by about 0.3 e at most, in perchlorates, where our DFT code's match a calculation with all the electrons."}, "notes": ["A Bader charge is not an oxidation state: in a salt it's usually smaller, and in an alloy it also counts how the atoms share the space.", "Our own script averages the atoms' charges, and gives any maximum of the density on a bond between two like atoms of a non-metal or metalloid to those atoms.", "The remaining notes are on the crystal's structure and ground state.", "The gap in r²SCAN is typically 20 to 30% too narrow, by our tests."], "values": {"mean_charges_e": {"Cd": 0.93, "Zn": 0.97, "S": -0.95}, "mean_basin_volumes_Å3": {"Cd": 20.2, "Zn": 13.4, "S": 27.8}}, "structure": {"cell": {"a": 5.661, "c": 11.116}, "sites": [["Cd", "4a", 0, 0, 0], ["Zn", "4b", 0, 0, 0.5], ["S", "8d", 0.2803, 0.25, 0.125]], "relaxed_in": "r²SCAN", "starting_structure": "a calculated one from the Alexandria database"}, "ground_state": {"method": "r²SCAN", "program": "our DFT code", "energy_above_hull_meV_per_atom": 8, "magnetic_order": "none"}, "run_times": {"this_property": ["Our DFT code, r²SCAN single point with Bader charges (8 atoms, 245 k-points): 15 s on 4 vCPUs (AMD EPYC)."]}}